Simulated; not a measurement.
{"formula": "Mg3Te2Se", "space_group": "Cc", "property": "point defect", "of": {"defect": "Mn on Mg's site", "site": ["Mg", "4a", 0.0302, 0.416, 0.023]}, "method": {"name": "r²SCAN+rVV10 supercell at one k-point, searched from several starting structures in PBEsol, corrected for its size, and set against HSE06's band edges", "program": "VASP 6.6.1, with our DFT code for the band edges and the permittivity, and pydefect 0.10.1 for the correction", "known_error": "Twenty-nine levels of Ti to Cu, nearly all in tetrahedral semiconductors, were 0.2 eV from measured ones on average, but both in gaps of over 3.5 eV were 0.8 too high; formation energies were 0.5 eV off for Schottky and Frenkel pairs, nearly all in halides, and a like calculation of neutral oxygen vacancies was 0.8 eV off."}, "notes": ["The remaining notes are on the crystal's structure and ground state.", "The gap in r²SCAN+rVV10 is typically 20 to 30% too narrow, by our tests.", "With spin–orbit coupling a gap in r²SCAN+rVV10 is usually too narrow, so it needn't be nearer the real one than the gap without."], "caution": "Some of these results are doubtful; see the notes after them.", "structure": {"cell": {"a": 7.672, "b": 13.301, "c": 7.658, "beta": 109.33}, "sites": [["Mg", "4a", 0, 0.0735, 0], ["Mg", "4a", 0.0055, 0.239, 0.5225], ["Mg", "4a", 0.0302, 0.416, 0.023], ["Te", "4a", 0.3851, 0.0843, 0.1393], ["Te", "4a", 0.3874, 0.254, 0.6392], ["Se", "4a", 0.3868, 0.4202, 0.1406]], "relaxed_in": "r²SCAN+rVV10", "starting_structure": "a calculated one from the Alexandria database"}, "values": {"host_band_gap_eV": 3.2, "stable_charges": [1, 0], "further_charges_may_be_stable": true, "transition_levels": [{"charges": "+1/0", "above_valence_band_eV": 0.24, "below_conduction_band_eV": 2.96}], "formation_energy_with_fermi_level_at_valence_band_top_eV": {"+2": 0.4, "+1": -0.1, "0": 0.14, "-1": 3.81}, "formation_energy_with_fermi_level_in_mid_gap_eV": 0.14, "growth_for_these_energies": {"favours_the_defect": "most", "chemical_potentials_from_elements_at_0_K_eV": {"Mn": 0.0, "Mg": -0.92}, "in_equilibrium_with": ["the phases into which the crystal would decompose, in its place", "solid MgTe from the Materials Project", "solid MnTe from our own calculations"]}, "unpaired_electrons": {"+1": 4, "0": 5}, "capture_of_a_carrier": {"charge_before": 1, "captures": "electron", "zero_phonon_line_eV": 2.96, "relaxation_energy_eV": 0.23, "mean_phonon_energy_meV": 28, "huang_rhys_factor": null, "classical_barrier_to_nonradiative_capture_eV": null, "emission_peak_if_radiative_eV": 2.73, "emission_width_at_300_K_eV": 0.27}}, "ground_state": {"method": "r²SCAN+rVV10", "program": "our DFT code", "energy_above_hull_meV_per_atom": 18, "magnetic_order": "none"}, "notes_on_the_results": {"notes": ["Charges from +3 to −3 were calculated, in a supercell of 48 atoms whose images lie 11.7 Å apart. There, at one mean-value k-point, away from Γ, VASP relaxed 41 defect structures with PBEsol, and then, with r²SCAN+rVV10, the best at each charge that the defect held. A relaxation stops, often at its first step in the second functional, once it is predicted to gain under 4 meV more in the first or 8 meV in the second, and that gain is counted. One that runs out of steps may have up to 50 meV left. The size correction (after Kumagai and Oba) uses a static permittivity of 7.1. Of three sites it is on the one that is lowest at a charge of +3, by 0.03 and 0.35 eV in PBEsol. Its other charges were started only there, and on another site its levels may differ.", "Aligned by the mean electrostatic potential, HSE06's valence-band top lies 0.29 eV below r²SCAN+rVV10's, and its conduction-band bottom 0.01 eV below r²SCAN+rVV10's, whose gap is 2.93 eV with the supercell's settings. These values leave out spin–orbit coupling, which narrows the ground state's gap by 0.19 eV. Unless it is said below, a deep level stays put while those edges move, so its depth changes by that edge's shift.", "No negative state was found to be stable in the gap (though the crossing (0/−1) lies only 0.47 eV inside the conduction band).", "At a charge of +1, with four unpaired electrons and 90% of the atoms' spin on one Mn, it has 1 Se at 2.51 Å and 3 Te at 2.71 Å, where Mg had 1 Se at 2.58 Å and 3 Te at 2.78 Å. At a charge of 0, with five unpaired electrons and 98% of the atoms' spin on one Mn, it has 1 Se at 2.55 Å and 3 Te at 2.76 Å, where Mg had 1 Se at 2.58 Å and 3 Te at 2.78 Å.", "These energies put the crystal 18 meV per atom above its competing phases of other formulas, which is within the functional's error, so it is taken as level with them, which narrows the chemical potentials' range or fixes them.", "At a charge of +1 the defect can capture an electron from the conduction-band bottom, which frees 2.96 eV. The atoms then move, by 2.3 amu^½ Å in mass-weighted distance, and give 0.23 eV to phonons, so the emission peaks at 2.73 eV. Of that relaxation, 0.10 eV is the correction for the cell's size, mostly for the ions' polarisation beyond it. The motion and its forces are only those within the cell. By the forces that set off that motion, the phonons' mean energy is 28 meV. That makes the band 0.19 eV wide at half its height in the cold, and 0.27 eV at 300 K. The classical barrier to capture and the Huang–Rhys factor are too sensitive to the small forces that were left on the initial structure to be given. Any error in HSE06's gap passes into these energies. Stiff modes rule the phonons' mean energy, so a Huang–Rhys factor made from it would be a lower bound. This isn't the light of a transition within Mn's own d or f shells, which wasn't calculated. In our tests in GaN, this method's emission peaks were 0.15 to 0.9 eV too low.", "Where Mn has a partly filled d or f shell, its levels are less sure, since r²SCAN misplaces such a shell. At a charge of +3 a state with four unpaired electrons lay lowest in PBEsol, but had some of its charge in a band. So the one that was kept, with two unpaired electrons, may be an excited state, and that charge more stable than it seems.", "With the Fermi level at the valence-band top, the formation energy is 1.35 eV at a charge of +3, 8.02 eV at −2 and 12.57 eV at −3. By these runs those charges are never stable, and in a larger cell the defect may not keep them.", "Elemental Mn is taken as antiferromagnetic, body-centred cubic δ-Mn. That came out below α-Mn, the real form at room temperature, in the collinear magnetic orders that we calculated. With the Fermi level less than 0.10 eV above the valence-band top its energy is below zero, so it would form until it had pushed the Fermi level back.", "At a charge of +2, where it isn't stable, the last carriers may be the band's own, which only so small a cell holds near the defect. The level (+1/0) lies inside r²SCAN's own valence band, and would leave the gap if it moved with that edge to HSE06's. Only the nearest neighbours are listed, so longer bonds may be left out. HSE06 often makes so wide a gap too narrow, by a few tenths of an eV or, in the widest, by over 2 eV, so levels may lie further from one edge or both than is given, and one just inside the true gap may be missed. The edges' error also passes into the formation energies of charged states, and of those with a shallow or localised carrier."]}, "run_times": {"this_property": ["Our DFT code, r²SCAN single point, 2 runs (12 atoms): 9 s (3×3×3 k-mesh) and 24 s (5×5×5 k-mesh) on 4 vCPUs (AMD EPYC).", "Our DFT code, r²SCAN single point with band energies (12 atoms, 3×3×3 k-mesh, bands at 72 k-points): 13 s on 16 vCPUs (AMD EPYC).", "Our DFT code, r²SCAN single point with band energies (12 atoms, 3×3×3 k-mesh, bands at 13 k-points): 17 s on 4 vCPUs (AMD EPYC).", "Our DFT code, HSE06 single point with band energies (12 atoms, 20 k-points, bands at 2 k-points): 1.7 min on 16 vCPUs (AMD EPYC).", "Our DFT code, r²SCAN single point with band energies (12 atoms, 4×4×4 k-mesh, bands at 4 k-points): 24 s on 4 vCPUs (AMD EPYC).", "Our DFT code, r²SCAN DFPT Γ-point phonons, permittivity and Born charges with their ground state (12 atoms, 3×3×3 k-mesh, further k-points of its own for the field's response): 80 s on 16 vCPUs (AMD EPYC).", "pydefect, finite-size charge corrections, 45 runs: 1 to 4 s each on 4 vCPUs (AMD EPYC), summing to 2.0 min.", "Its runs, timed or not, include those on the perfect crystal, and any on an element, but not those behind its hull of competing phases."]}}